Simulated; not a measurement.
{"formula": "Co2Ni2Pt", "space_group": "C2/m", "property": "plasma frequency and Fermi velocity", "method": {"name": "r²SCAN", "program": "The DFT code and BoltzTraP2 26.3.1", "known_error": "In our tests on 28 metals, its plasma frequencies missed the measured ones by 13% in the median and were mostly too high, most of all in the magnets Fe and FeSn, at 1.7 and 2.6 times the measured."}, "notes": ["BoltzTraP2 interpolated the bands from 7124 irreducible k-points. The sums over the Fermi surface are at 300 K, without spin–orbit coupling. The plasma frequency is Drude's, unscreened. All electrons are taken to have one mean free path λ, which isn't calculated. Correlations that make electrons heavier are left out.", "These are the figures of the magnetic order that is given, and can change much with that order.", "The remaining notes are on the crystal's structure and ground state.", "r²SCAN puts the magnetic metals Cr, Fe and Co too low in energy beside many of their compounds, so one that has been made can seem unstable, most of all where that element is among its competing phases.", "r²SCAN can give a metal moments that are too large, or that the real one lacks, and can choose the wrong order."], "structure": {"cell": {"a": 7.899, "b": 3.645, "c": 5.587, "beta": 133.14}, "sites": [["Co", "4i", 0.1934, 0, 0.596], ["Ni", "4i", 0.4039, 0, 0.2096], ["Pt", "2a", 0, 0, 0]], "relaxed_in": "r²SCAN", "starting_structure": "a calculated one from the Alexandria database"}, "values": {"plasma_frequency_eV": 6.03, "rms_fermi_velocity_1e5_m_per_s": 4.11, "resistivity_times_mean_free_path_1e-16_ohm_m2": 7.5, "lowest_plasma_frequency_eV": 5.88, "highest_plasma_frequency_eV": 6.18, "resistivity_times_mean_free_path_along_best_axis_1e-16_ohm_m2": 7.1, "resistivity_times_mean_free_path_along_worst_axis_1e-16_ohm_m2": 7.76, "spin_polarisation_of_current_percent": 43}, "ground_state": {"method": "r²SCAN", "program": "dft", "energy_above_hull_meV_per_atom": 37, "magnetic_order": "ferromagnetic"}, "notes_on_the_results": {"notes": ["The plasma frequency is 6.18 eV at 12° from c, 6.02 at 12° from the normal to the bc plane and 5.88 along b, with a root mean square of 6.03.", "The resistivity times λ is 7.10 × 10⁻¹⁶ Ω m² at 7° from c, 7.67 at 7° from the normal to the bc plane and 7.76 along b, with a harmonic mean of 7.50.", "The mean plasma frequency is 5.10 eV for the majority spin and 3.21 eV for the minority spin, which add in squares. In these sums the two spins have 0.13 and 0.83 states per eV and atom, with root-mean-square velocities of 9.35 and 2.36 × 10⁵ m/s. With one relaxation time, the current's spin polarisation is 43%, in favour of the majority spin."]}, "run_times": {"this_property": ["r²SCAN single point with band energies, 21 runs (5 atoms, 1,568 k-points, spin-polarised): from 14 s (bands at 320 k-points) to 27 s (bands at 352 k-points) on 16 vCPUs, summing to 7.3 min.", "BoltzTraP2, band interpolation and Boltzmann transport, 3 runs (5 atoms, 12 bands): from 18 s (352 irreducible k-points) to 52 s (2,654 irreducible k-points) on 4 vCPUs (AMD EPYC), summing to 91 s.", "BoltzTraP2, band interpolation and Boltzmann transport (5 atoms, 12 bands, 7,124 irreducible k-points): 3.2 min on 32 vCPUs (AMD EPYC).", "Together these used 3.7 vCPU-hours."]}}